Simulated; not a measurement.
{"formula": "C18H24N4O8S2", "space_group": "P-1", "property": "relaxed structure and formation energy", "method": {"name": "r²SCAN+rVV10", "program": "dft", "known_error": "On molecular and organic crystals with hydrogen in our tests, none with a Hubbard U, it put 14 formation energies 0.1 eV per atom below their measured enthalpies, and made volumes 5% too small, on average. Its competing phases and elements may have used any of our builds. Put on one zero, their energies agreed within 0.13 meV per atom in nine of ten, but about one magnetic run in fifty ended in another state."}, "notes": ["The hull is built from a list of measured and predicted phases of these elements, in the same method. Most of those were relaxed by a learned potential and then loosely by DFT, which in a few left the potential's cell as it was.", "The formation energy leaves out zero-point energy, which matters with so much hydrogen, and in our tests those of compounds rich in N–H bonds lay 0.06 to 0.19 eV per atom below their measured enthalpies.", "The cohesive energy is relative to free atoms, and not to free molecules.", "An organic compound can lie far above the hull and still keep, since its bonds change only over high barriers.", "The groups are judged by their atoms' distances, and leave out bonds to metals.", "A label such as C1 counts that element's sites, in the structure's order.", "The formation energy is relative to graphite, H₂ molecules, O₂ molecules, N₂ molecules and orthorhombic S₈.", "Our list of phases has no other structure of this formula, so none was compared.", "In a crystal of molecules, the gap in r²SCAN+rVV10 was typically 35 to 45% narrower than by G₀W₀ in our tests."], "structure": {"cell": {"a": 7.294, "b": 7.917, "c": 9.672, "alpha": 75.25, "beta": 75.66, "gamma": 82.45}, "sites": [["C", "2i", 0.0517, 0.4413, 0.4559], ["C", "2i", 0.0453, 0.7394, 0.1135], ["C", "2i", 0.0372, 0.7049, 0.5498], ["C", "2i", 0.1046, 0.3817, 0.8547], ["C", "2i", 0.1961, 0.9656, 0.1131], ["C", "2i", 0.2402, 0.4792, 0.3767], ["C", "2i", 0.22, 0.7342, 0.474], ["C", "2i", 0.3133, 0.8719, 0.022], ["C", "2i", 0.3225, 0.621, 0.3865], ["H", "2i", 0.0404, 0.2061, 0.3841], ["H", "2i", 0.0918, 0.0848, 0.7597], ["H", "2i", 0.042, 0.5156, 0.8462], ["H", "2i", 0.1846, 0.3496, 0.9408], ["H", "2i", 0.2032, 0.3727, 0.7517], ["H", "2i", 0.2152, 0.0833, 0.1434], ["H", "2i", 0.2752, 0.6397, 0.9664], ["H", "2i", 0.3246, 0.1201, 0.5482], ["H", "2i", 0.2863, 0.846, 0.4799], ["H", "2i", 0.4015, 0.9792, 0.6668], ["H", "2i", 0.4552, 0.8887, -0.0432], ["H", "2i", 0.4658, 0.6462, 0.3253], ["O", "2i", 0.2669, 0.344, 0.1515], ["O", "2i", 0.3043, 0.0757, 0.6543], ["O", "2i", 0.394, 0.1681, 0.355], ["O", "2i", 0.443, 0.5786, 0.8043], ["N", "2i", 0.0313, 0.881, 0.1676], ["N", "2i", 0.2169, 0.7332, 0.024], ["S", "2i", 0.3754, 0.345, 0.2594]], "relaxed_in": "r²SCAN+rVV10", "before_relaxation": {"source": "a measured one from the Crystallography Open Database", "space_group": "P-1", "cell": {"a": 7.13, "b": 8.177, "c": 9.97, "alpha": 75.58, "beta": 75.1, "gamma": 80.34}, "sites": [["C", "2i", 0.0466, 0.444, 0.4549], ["C", "2i", 0.0492, 0.7507, 0.1125], ["C", "2i", 0.0575, 0.6821, 0.5549], ["C", "2i", 0.1089, 0.3484, 0.8718], ["C", "2i", 0.2174, 0.9355, 0.1381], ["C", "2i", 0.2401, 0.466, 0.3767], ["C", "2i", 0.2423, 0.6967, 0.4801], ["C", "2i", 0.3318, 0.8487, 0.0479], ["C", "2i", 0.3342, 0.5879, 0.3909], ["H", "2i", 0.0023, 0.2433, 0.386], ["H", "2i", 0.058, 0.0903, 0.7647], ["H", "2i", 0.0664, 0.4669, 0.8429], ["H", "2i", 0.1461, 0.3283, 0.961], ["H", "2i", 0.2188, 0.3156, 0.8012], ["H", "2i", 0.2504, 0.0228, 0.1692], ["H", "2i", 0.2682, 0.6634, 0.9788], ["H", "2i", 0.296, 0.096, 0.556], ["H", "2i", 0.3089, 0.7809, 0.4885], ["H", "2i", 0.376, 0.986, 0.658], ["H", "2i", 0.4614, 0.8628, 0.003], ["H", "2i", 0.4622, 0.5992, 0.3403], ["O", "2i", 0.2545, 0.3405, 0.1607], ["O", "2i", 0.2815, 0.054, 0.6408], ["O", "2i", 0.3847, 0.1637, 0.3499], ["O", "2i", 0.4453, 0.6045, 0.8027], ["N", "2i", 0.0426, 0.8737, 0.177], ["N", "2i", 0.2261, 0.7353, 0.0328], ["S", "2i", 0.3681, 0.3327, 0.2611]]}}, "values": {"formation_energy_eV_per_atom": -0.387, "energy_above_hull_meV_per_atom": 163, "cohesive_energy_eV_per_atom": 4.73, "band_gap_eV": 3.36, "gap_is_direct": false, "least_direct_gap_eV": 3.38, "density_g_per_cm3": 1.55, "volume_Å3_per_atom": 9.32, "magnetic_order": "none", "covalent_groups_of_non_metals_per_formula_unit": {"C10H6O6S2": 1, "C4H7N2": 2, "H2O": 2}, "dimensions_of_bonding": 0, "is_polar": false, "nearest_neighbours_Å": {"H–O": 0.98, "H–N": 1.02, "C–H": 1.08, "C–N": 1.34, "C–C": 1.36, "O–S": 1.46}, "neighbours": {"C1": "3 C (1 at 1.42, 1 at 1.43 and 1 at 1.44 Å)", "C2": "2 N at 1.34 Å (107° apart) and 1 C at 1.47 Å", "C3, C7 and C9": "1 H at 1.08 Å and 2 C at 1.37 to 1.42 Å (C–C–C 120 to 121°)", "C4": "3 H at 1.09 Å and 1 C at 1.47 Å", "C5 and C8": "1 H at 1.08 Å, 1 C at 1.36 Å and 1 N at 1.37 Å (C–C–N 106 to 107°)", "C6": "2 C at 1.37 and 1.43 Å (121° apart) and 1 S at 1.78 Å", "H1, H3, H4, H5, H6, H9, H11 and H12": "1 C at 1.08 to 1.09 Å", "H2": "1 N at 1.05 Å, facing 1 O at 1.63 Å (N–H···O 165°)", "H7": "1 N at 1.02 Å, facing 1 O at 1.86 Å (N–H···O 149°)", "H8 and H10": "1 O at 0.98 Å, facing 1 O at 1.76 to 1.77 Å (O–H···O 166 to 169°)", "O1, O3 and O4": "1 S at 1.46 to 1.48 Å", "O2": "2 H at 0.98 Å (104° apart)", "N1 and N2": "1 H at 1.02 to 1.05 Å and 2 C at 1.34 to 1.37 Å (C–N–C 110°)", "S": "3 O (2 at 1.46 and 1 at 1.48 Å) and 1 C at 1.78 Å"}, "lowest_mixture_of_other_formulas": [{"formula": "(NH4)2CO3·H2O", "space_group": "Pnma", "share_of_atoms": 0.405, "formation_energy_eV_per_atom": -0.855, "structure_is_from": "OQMD"}, {"formula": "C", "share_of_atoms": 0.298}, {"formula": "H2O", "space_group": "R-3", "share_of_atoms": 0.143, "formation_energy_eV_per_atom": -1.067, "structure_is_from": "the Materials Project"}, {"formula": "(NH4)2S5", "space_group": "P2_1/c", "share_of_atoms": 0.089, "formation_energy_eV_per_atom": -0.3, "structure_is_from": "the Materials Project"}, {"formula": "(NH4)2S", "space_group": "Fm-3m", "share_of_atoms": 0.066, "formation_energy_eV_per_atom": -0.377, "structure_is_from": "OQMD"}], "energy_above_that_mixture_meV_per_atom": 163}, "measured": ["Measured at an unlisted temperature: a = 7.130 Å, b = 8.177 Å, c = 9.970 Å, α = 75.58°, β = 75.10° and γ = 80.34° (Wang, Acta Crystallographica E, 2012; COD 2235318). The relaxed volume is 3.5% smaller. In the measured cell, the relaxed fractional coordinates put the farthest atom 0.61 Å from its measured place."], "notes_on_the_results": {"notes": ["DFT reaches this structure both by itself and after a learned potential has taken the relaxation's first steps. No distortion of lower symmetry was looked for, except any that an order of spins or orbitals brings, so the crystal may be unstable against one.", "The strongest bonds, judged by their lengths, form separate C₁₀H₆O₆S₂, C₄H₇N₂ and H₂O groups, and the shortest contact between those is H–O at 1.63 Å. Between atoms other than H it is O–N at 2.66 Å.", "No moments survive from a start with parallel spins.", "The band gap is indirect, from the zone-boundary point k = (0, 0, 0.5) to the zone-boundary point k = (0.5, 0, 0.5). The least direct gap lies at a point near k = (0.1, −0.07, 0.35). Here k is in the reciprocal axes of the conventional cell."]}, "run_times": {"relaxation_and_ground_state": ["The learned potential PET-MAD, first guess at the structure, which DFT may not use (56 atoms): 31 s on 4 vCPUs (Intel Xeon).", "r²SCAN+rVV10 single point, 2 runs (56 atoms, 18 k-points, spin-polarised): 10 to 11 s each on 16 vCPUs (AMD EPYC).", "r²SCAN+rVV10 relaxation, 5 runs (56 atoms): from 13 s (24 k-points, 2 steps) to 53 s (18 k-points, 22 steps) on 16 vCPUs (AMD EPYC), summing to 2.3 min.", "r²SCAN+rVV10 single point with band energies, 2 runs (56 atoms, 24 k-points): 17 s (bands at 46 k-points) and 24 s (bands at 86 k-points) on 16 vCPUs (AMD EPYC).", "Together these used 55 vCPU-minutes."]}}